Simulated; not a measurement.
{"formula": "C12H12AlCl2N", "space_group": "P2_1", "property": "Bader charges", "method": {"name": "r²SCAN+rVV10, with Bader's analysis of the density", "program": "our DFT code", "known_error": "In our tests on over 100 crystals, our DFT code's and VASP's mean charges of an element differed by 0.01 e in the median, and by about 0.3 e at most, in perchlorates, where our DFT code's match a calculation with all the electrons."}, "notes": ["Sites are numbered by element in the order of the structure's list, and are given only where an element's atoms differ by 0.05 e or more.", "A Bader charge is not an oxidation state: in a salt it's usually smaller, and in an alloy it also counts how the atoms share the space.", "Our own script averages the atoms' charges, and gives any maximum of the density on a bond between two like atoms of a non-metal or metalloid to those atoms.", "The remaining notes are on the crystal's structure and ground state.", "In a crystal of molecules, the gap in r²SCAN+rVV10 was typically 35 to 45% narrower than by G₀W₀ in our tests."], "structure": {"cell": {"a": 6.241, "b": 10.619, "c": 9.571, "beta": 105.22}, "sites": [["N", "2a", 0.1131, 0.0016, 0.2646], ["H", "2a", 0.0872, 0.4933, 0.5889], ["H", "2a", 0.1371, 0.8029, 0.2415], ["H", "2a", 0.1655, 0.4278, 0.2266], ["H", "2a", 0.1126, 0.0672, 0.7112], ["H", "2a", 0.1698, 0.3948, 0.9734], ["H", "2a", 0.2044, 0.5782, 0.7507], ["H", "2a", 0.1958, 0.41, 0.7526], ["H", "2a", 0.2443, 0.861, 0.4209], ["H", "2a", 0.3965, 0.8845, 0.2901], ["H", "2a", 0.3184, 0.8369, 1.0095], ["H", "2a", 0.3579, 0.8265, 0.762], ["H", "2a", 0.4378, 0.2104, 0.7935], ["Al", "2a", 0.3028, 0.1435, 0.3689], ["C", "2a", 0.0477, 0.4786, 0.1425], ["C", "2a", 0.0516, 0.4605, 0.9974], ["C", "2a", 0.1089, 0.4954, 0.7054], ["C", "2a", 0.0962, 0.0246, 0.1103], ["C", "2a", 0.1068, 0.0562, 0.8229], ["C", "2a", 0.2307, 0.8789, 0.307], ["C", "2a", 0.2494, 0.1119, 0.0793], ["C", "2a", 0.2592, 0.124, 0.9324], ["C", "2a", 0.3863, 0.1855, 0.1926], ["C", "2a", 0.4223, 0.205, 0.9037], ["C", "2a", 0.4425, 0.7746, 0.9867], ["C", "2a", 0.4644, 0.7671, 0.8438], ["Cl", "2a", 0.0866, 0.2651, 0.4466], ["Cl", "2a", 0.4546, 0.5705, 0.4483]], "relaxed_in": "r²SCAN+rVV10", "starting_structure": "a measured one from the Crystallography Open Database"}, "values": {"mean_charges_e": {"N": -1.27, "H": 0.06, "Al": 2.43, "C": -0.02, "Cl": -0.83}, "charges_of_unlike_sites_e": {"C1": -0.02, "C2": -0.02, "C3": 0.26, "C4": 0.21, "C5": -0.04, "C6": 0.26, "C7": -0.04, "C8": -0.02, "C9": -0.64, "C10": -0.06, "C11": -0.05, "C12": -0.05}, "mean_basin_volumes_Å3": {"N": 9.7, "H": 6.6, "Al": 4.8, "C": 11.2, "Cl": 36.6}}, "ground_state": {"method": "r²SCAN+rVV10", "program": "our DFT code", "energy_above_hull_meV_per_atom": 177, "magnetic_order": "none"}, "notes_on_the_results": {"notes": ["The remaining notes are on the crystal's structure and ground state.", "Its volume ends 7% smaller than in the measured structure from which it began. The calculation leaves out thermal and zero-point expansion."]}, "run_times": {"this_property": ["Our DFT code, r²SCAN+rVV10 single point with Bader charges (56 atoms, 60 k-points): 30 s on 16 vCPUs (AMD EPYC)."]}}